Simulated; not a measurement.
{"formula": "HfCoPtZn", "space_group": "F-43m", "property": "magnetocrystalline anisotropy and orbital moments", "method": {"name": "r²SCAN with spin–orbit coupling, in the projected form, by second variation, summed by tetrahedra", "program": "dft", "known_error": "On 20 ferromagnetic metals in our tests, given their measured structures and orders, it had the measured easy direction for 16 and the anisotropy constant within a factor of two for 10, but another order can reverse its sign. r²SCAN has no unique form for spins that can tilt. On 60 random magnets with small cells, in the DFT code but with smearing, older PAW data and coarser k-meshes, the spin–orbit part in its multicollinear form, which we trust less, differed from the projected form's by a median of 21%, and had the other sign for 6. In the projected form, second variation came within 10% of self-consistent runs for 56 of the 58 of those that had both."}, "notes": ["With so heavy an element, second variation can be a third off a self-consistent result.", "The anisotropy is for 0 K, and includes the dipolar energy. We haven't tested the orbital moments against measurements.", "The remaining notes are on the crystal's structure and ground state.", "r²SCAN puts the magnetic metals Cr, Fe and Co too low in energy beside many of their compounds, so one that has been made can seem unstable, most of all where that element is among its competing phases.", "r²SCAN can give a metal moments that are too large, or that the real one lacks, and can choose the wrong order."], "caution": "The crystal's structure or ground state is in some doubt; see the notes after the results.", "values": {"anisotropy_constant_MJ_per_m3": -4.16, "anisotropy_energy_meV_per_magnetic_atom": -1.6, "easy_plane_at_right_angles_to": "a", "direction_is_clear_of_the_k_point_error": true, "orbital_moments_μB": {"spins along a": {"Co": 0.055, "Pt": 0.032}, "spins along b": {"Co": 0.055, "Pt": 0.009}}}, "structure": {"cell": {"a": 6.23}, "sites": [["Hf", "4a", 0, 0, 0], ["Co", "4c", 0.25, 0.25, 0.25], ["Pt", "4d", 0.75, 0.75, 0.75], ["Zn", "4b", 0.5, 0.5, 0.5]], "relaxed_in": "r²SCAN", "starting_structure": "a calculated one from the Alexandria database"}, "ground_state": {"method": "r²SCAN", "program": "dft", "energy_above_hull_meV_per_atom": 27, "magnetic_order": "antiferromagnetic"}, "notes_on_the_results": {"notes": ["In the calculated order, spins are opposed in 2/3 of the Co–Co pairs at 4.41 Å and in none at 6.23 Å. The real crystal's pattern can be another.", "Spin–orbit coupling is added to the collinear state by second variation. In r²SCAN the spin moments within atomic spheres are Co ±1.59, Pt ±0.07 μB.", "The spins lie in the plane at right angles to a. Along a they cost 1.57 meV per magnetic atom more, so K = −4.16 MJ/m³, to within about 0.21 from the k-points and how they are summed.", "In meV per magnetic atom, the energy along b less that along a is made of −1.56 from spin–orbit coupling in second variation with smearing, +0.00 from removing the smearing and −0.01 from the dipolar fields between the atoms (without a sample's shape). Half the change in each element's spin–orbit energy is Hf −0.17, Co −0.10, Pt −1.24, Zn +0.03. That splits what two elements cause together equally between them, and would add up to the first part if second order were exact.", "Orbital moments are means over a site's atoms, projected on orthogonalised (Löwdin) atomic orbitals, in second variation, and positive where parallel to the atom's spin.", "The dipolar part is summed over the spin density of the run without spin–orbit coupling. It leaves out each atom's field on itself, taking an atom to be all the points that lie nearest to it.", "In its projected form, r²SCAN sees the spin density only along the direction that is being tested, so a tilt of the spins away from that direction has no exchange field.", "The finest k-mesh has 11,664 points. The directions' energies are summed on it by tetrahedra, which have no smearing but converge more slowly with the k-mesh. The density, the spin and orbital moments and the elements' shares have a Gaussian smearing of 0.1 eV. The PAW data and the cutoff, of 627 eV, are the defaults of the DFT code.", "The remaining notes are on the crystal's structure and ground state.", "The crystal's relaxation moved far from the starting structure.", "The crystal's relaxation began in space group I-4m2 with 4 atoms in the primitive cell, and ended within 0.03 Å of the higher symmetry of space group F-43m."]}, "run_times": {"this_property": ["r²SCAN single point (8 atoms, 432 k-points, spin-polarised): 41 s on 4 vCPUs (Intel Xeon).", "NumPy and SciPy, dipolar sum over the spin density: 5 s on 4 vCPUs (Intel Xeon).", "r²SCAN single point with force-theorem magnetic anisotropy, continued from the converged state, 2 runs (8 atoms, 432 k-points, spin-polarised): 6.8 min (3,456-point k-mesh for the non-self-consistent bands) and 16 min (11,664-point k-mesh for the non-self-consistent bands) on 4 vCPUs (Intel Xeon).", "Together these used 95 vCPU-minutes."]}}